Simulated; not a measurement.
{"material": "Pnma YF₃(010) on Fm-3m Cu(110)", "what": "A dielectric film's permittivity, and the inverse capacitance of its ideal interface, calculated in r²SCAN+rVV10", "check_against_measurements": "The interface capacitance from this method failed its check against measurements, so it is only an ideal, abrupt interface's and shouldn't be taken for a real device's. On six measured capacitors it did worse than guessing, being about 60 m²/F too low for two of amorphous Al₂O₃, for which sapphire stood in, and from 7 too low to 9 too high for the others. The permittivities were far better than guessing, but also missed the bars that were set beforehand: the static one through a few crystals with soft modes, and the electronic one narrowly.", "cell": {"method": "Both lattices are from r²SCAN+rVV10 in VASP, and the electrode is strained to fit the film. This is the pair's smallest fit, whose faces needn't be those that would grow. The learned potential PET-MAD, with D3's dispersion, relaxed 32 placings and chose the endings and how the two lie. r²SCAN+rVV10 in our DFT code then relaxed the stack to 0.01 eV/Å, within any symmetry that it nearly had, and with the electrode's last 3 Å held where that potential left it. The DFT runs have no spin. It wasn't searched for unstable modes, and nothing tests whether the two would react.", "film": {"bulk_lattice_lengths_A": [6.37, 6.835, 4.34], "atoms": 64, "thickness_between_outer_atoms_A": 26.4, "plane_at_the_interface_before_relaxing": "2 F"}, "electrode": {"bulk_lattice_lengths_A": [3.569, 3.569, 3.569], "atoms": 24, "thickness_between_outer_atoms_A": 8.6, "plane_at_the_interface_before_relaxing": "3 Cu", "strain_in_the_plane": "+3.0% and −0.7%"}, "shortest_distance_across": "2.20 Å, from the electrode's Cu to the film's F"}, "definitions": "The permittivity is along the film's normal. For a film of thickness t, 1/C per area is t/(ε ε₀) plus this one interface's inverse capacitance, and a capacitor's other interface adds its own. t counts from where the film would begin if all its atoms had the density of its middle, and each Å by which that plane is moved into the film adds 11.29/ε m²/F. A negative value only means that the film acts thinner than t. The added oxide thickness is the same quantity in Å of SiO₂. The electrode's imperfect screening is included. A small part of that, the Fermi level's rise within its bands, was worked out from its levels outside the program. Here t counts from 1.64 Å above the electrode's highest atom. Our DFT code's own output counts t from the input's dielectric_boundary, midway between the two sides, and lacks that small part, so it prints another value.", "with_relaxed_ions": {"method": "r²SCAN+rVV10, on 6×4 k-points with 0.15 eV of Gaussian smearing. A charged sheet over the film draws in 3×10¹² electrons per cm², and the values come from a straight line through the potential's change in the film. The ions relax in its field, at 0 K, with the film free along its normal and in shear but clamped in its plane. Constant forces cancel those that the first relaxation left.", "program": "Our DFT code (PAW, 500 eV)", "known_error": "The permittivity was a median of 4% from measurements at room temperature, on 39 crystals, but four of the five measured above 30 came out 18 to 110% too high. The inverse capacitance failed its check, and in trials on about 40 stacks a thicker film, a tighter relaxation or an electrode's finer k-mesh moved it by up to 0.8 m²/F, but for one that then fell into another structure.", "errors_from_the_lines_bend_and_any_leak_alone": {"permittivity": 0.002, "inverse_capacitance_m2_per_F": 0.004}, "static_permittivity": 8.95, "inverse_interface_capacitance_m2_per_F": 1.2, "added_oxide_thickness_A": 0.4}, "with_frozen_ions": {"method": "r²SCAN+rVV10, on 6×4 k-points with 0.15 eV of Gaussian smearing. A charged sheet over the film draws in 3×10¹² electrons per cm², and the values come from a straight line through the potential's change in the film. The ions are frozen.", "program": "Our DFT code (PAW, 500 eV)", "known_error": "The permittivity was 5% too high on average, against 36 measured crystals. This inverse capacitance wasn't compared with measurements. A k-mesh twice as fine moved it by up to 0.3 m²/F on ten electrodes. VASP repeated it within 0.5 on five of the six stacks that had a value in both codes.", "errors_from_the_lines_bend_and_any_leak_alone": {"permittivity": 0.0002, "inverse_capacitance_m2_per_F": 0.006}, "electronic_permittivity": 2.59, "inverse_interface_capacitance_m2_per_F": 2.2, "added_oxide_thickness_A": 0.8}, "bulk_crystal": {"method": "The dielectric response of the film's bulk crystal in r²SCAN+rVV10, along the film's normal, at 0 K and in a fixed cell", "program": "our DFT code", "known_error": "Against measurements, the electronic value was 5% too high on average (41 crystals). The static one was a median of 5% off (43), but up to 60% too high where a mode is soft, and over three times too high in rutile.", "pressure_at_this_lattice_GPa": 0.1, "static_permittivity": 8.93, "electronic_permittivity": 2.59}, "structure": {"about": "As relaxed above. The first 64 atoms are the film's.", "cell_in_the_plane_A": [[4.34, 0.0], [0.0, 6.37]], "symbols": "F F Y Y F F F F F F Y Y F F F F F F Y Y F F F F F F Y Y F F F F F F Y Y F F F F F F Y Y F F F F F F Y Y F F F F F F Y Y F F F F Cu Cu Cu Cu Cu Cu Cu Cu Cu Cu Cu Cu Cu Cu Cu Cu Cu Cu Cu Cu Cu Cu Cu Cu", "positions_A": "2.77 4.21 43.15; 3.73 1.02 43.15; 3.99 5.58 41.89; 2.52 2.39 41.89; 0.45 3.33 41.93; 1.72 0.14 41.93; 3.78 1.06 40.58; 2.72 4.25 40.58; 0.52 5.33 39.76; 1.64 2.15 39.76; 0.28 0.84 38.46; 1.88 4.02 38.46; 3.96 3.05 38.45; 2.54 6.24 38.45; 1.66 2.13 37.19; 0.50 5.32 37.19; 2.67 4.25 36.32; 3.83 1.06 36.32; 4.06 5.54 35.04; 2.44 2.36 35.04; 0.37 3.33 35.05; 1.79 0.14 35.05; 3.82 1.06 33.77; 2.67 4.25 33.77; 0.50 5.32 32.90; 1.65 2.13 32.90; 0.27 0.84 31.63; 1.89 4.03 31.63; 3.96 3.05 31.63; 2.53 6.24 31.63; 1.65 2.14 30.35; 0.50 5.32 30.35; 2.67 4.25 29.48; 3.82 1.07 29.48; 4.05 5.55 28.21; 2.44 2.36 28.21; 0.36 3.33 28.21; 1.79 0.15 28.21; 3.82 1.07 26.93; 2.67 4.25 26.93; 0.50 5.32 26.07; 1.65 2.14 26.07; 0.26 0.84 24.79; 1.88 4.03 24.79; 3.96 3.06 24.79; 2.53 6.24 24.79; 1.65 2.14 23.51; 0.49 5.32 23.51; 2.66 4.26 22.64; 3.82 1.07 22.64; 4.05 5.55 21.37; 2.43 2.37 21.37; 0.36 3.34 21.38; 1.78 0.15 21.38; 3.80 1.06 20.08; 2.69 4.24 20.07; 0.54 5.33 19.25; 1.61 2.15 19.26; 0.28 0.83 17.96; 1.85 4.01 17.93; 3.92 3.07 17.90; 2.58 6.23 17.93; 1.64 2.11 16.74; 0.53 5.37 16.73; 4.08 1.63 6.00; 1.91 1.63 7.12; 4.08 1.64 8.42; 1.91 1.63 9.67; 4.08 1.63 10.91; 1.91 1.63 12.17; 4.09 1.62 13.46; 1.93 1.65 14.60; 1.19 3.76 6.00; 3.36 3.76 7.12; 1.19 3.76 8.42; 3.36 3.76 9.65; 1.19 3.75 10.90; 3.37 3.75 12.12; 1.19 3.75 13.42; 3.35 3.75 14.52; 2.63 5.88 6.00; 0.46 5.88 7.12; 2.63 5.88 8.42; 0.47 5.88 9.66; 2.63 5.88 10.91; 0.46 5.88 12.16; 2.63 5.88 13.46; 0.45 5.86 14.58"}, "run_times": ["structure search with the learned potential PET-MAD and D3 (88 atoms): 158 s on 16 vCPUs (AMD EPYC).", "r²SCAN+rVV10 relaxation of the stack in our DFT code (88 atoms): 336 s on 16 vCPUs (AMD EPYC).", "r²SCAN+rVV10 gating of the stack with frozen ions in our DFT code (88 atoms): 531 s on 16 vCPUs (AMD EPYC).", "r²SCAN+rVV10 gating of the stack with relaxed ions in our DFT code (88 atoms): 1,429 s on 32 vCPUs (AMD EPYC).", "r²SCAN+rVV10 dielectric response of the bulk crystal in our DFT code (16 atoms): 50 s on 16 vCPUs (AMD EPYC)."]}